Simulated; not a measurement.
{"formula": "Li2GaAlO4", "space_group": "Pmn2_1", "property": "relaxed structure and formation energy", "method": {"name": "r²SCAN", "program": "dft", "known_error": "On oxides and halides in our tests, it missed measured formation enthalpies by 0.07 eV per atom and volumes by 1% on average. Its competing phases and elements may have used any of our builds. Put on one zero, their energies agreed within 0.13 meV per atom in nine of ten, but about one magnetic run in fifty ended in another state."}, "notes": ["A learned potential took the relaxation's first steps, and DFT finished it. No distortion of lower symmetry was looked for, except any that an order of spins or orbitals brings, so the crystal may be unstable against one.", "The hull is built from a list of measured and predicted phases of these elements, in the same method. Most of those were relaxed by a learned potential and then loosely by DFT, which in a few left the potential's cell as it was.", "A label such as O1 counts that element's sites, in the structure's order.", "The formation energy is relative to bcc Li, α-Ga, fcc Al and O₂ molecules.", "Our list of phases has no other structure of this formula, so none was compared.", "The gap in r²SCAN is typically 20 to 30% too narrow, by our tests."], "values": {"formation_energy_eV_per_atom": -2.575, "energy_above_hull_meV_per_atom": 18, "cohesive_energy_eV_per_atom": 5.19, "band_gap_eV": 4.57, "gap_is_direct": true, "least_direct_gap_eV": 4.57, "density_g_per_cm3": 3.53, "volume_Å3_per_atom": 10.26, "magnetic_order": "none", "dimensions_of_bonding": 3, "is_polar": true, "nearest_neighbours_Å": {"Al–O": 1.77, "Ga–O": 1.85, "Li–O": 1.95}, "neighbours": {"Li": "4 O (2 at 1.95, 1 at 1.96 and 1 at 1.98 Å) [LiO₄ tetrahedron, angles 102 to 116°]", "Ga": "4 O (2 at 1.85 and 2 at 1.86 Å) [GaO₄ tetrahedron, angles 108 to 115°]", "Al": "4 O at 1.77 Å [AlO₄ tetrahedron]", "O1": "1 Al at 1.77 Å, 1 Ga at 1.85 Å and 2 Li at 1.96 Å", "O2": "1 Al at 1.77 Å, 1 Ga at 1.85 Å and 2 Li at 1.95 Å", "O3": "1 Al at 1.77 Å, 1 Ga at 1.86 Å and 2 Li at 1.95 and 1.98 Å"}, "shortest_distances_of_other_pairs_Å": {"Li–Al": 3.02, "Li–Ga": 3.03, "Li–Li": 3.04, "Ga–Al": 3.04}, "lowest_mixture_of_other_formulas": [{"formula": "LiAlO2", "space_group": "R-3m", "share_of_atoms": 0.5, "formation_energy_eV_per_atom": -2.968, "structure_is_from": "the Materials Project"}, {"formula": "LiGaO2", "space_group": "Pna2_1", "share_of_atoms": 0.5, "formation_energy_eV_per_atom": -2.217, "structure_is_from": "the Materials Project"}], "energy_above_that_mixture_meV_per_atom": 18}, "structure": {"cell": {"a": 6.082, "b": 5.462, "c": 4.943}, "sites": [["Li", "4b", 0.2498, 0.1654, 0], ["Ga", "2a", 0, 0.3365, 0.4946], ["Al", "2a", 0, 0.6664, 0.9939], ["O", "2a", 0, 0.3629, 0.1205], ["O", "2a", 0, 0.6501, 0.6368], ["O", "4b", 0.2427, 0.8197, 0.0991]], "relaxed_in": "r²SCAN", "before_relaxation": {"source": "a calculated one from the Alexandria database", "space_group": "Pmn2_1", "cell": {"a": 6.139, "b": 5.559, "c": 5.023}, "sites": [["Li", "4b", 0.2499, 0.1651, 0], ["Ga", "2a", 0, 0.3382, 0.4949], ["Al", "2a", 0, 0.6649, 0.9944], ["O", "2a", 0, 0.3647, 0.1224], ["O", "2a", 0, 0.6487, 0.6397], ["O", "4b", 0.2422, 0.8189, 0.0983]]}}, "notes_on_the_results": {"notes": ["Through its 4 O, Li shares corners with 4 Li (Li–O–Li 102 to 103°), 4 Ga and 4 Al. Through its 4 O, Ga shares corners with 8 Li and 4 Al. Through its 4 O, Al shares corners with 8 Li and 4 Ga.", "No moments survive from a start with parallel spins.", "The band gap is direct, at Γ. The valence bands are as high at the zone-boundary point k = (0, 0.5, 0), to within 0.01 eV. Here k is in the reciprocal axes of the conventional cell."]}, "run_times": {"relaxation_and_ground_state": ["The learned potential PET-MAD, first guess at the structure, which DFT may not use (16 atoms): 12 s on 4 vCPUs (Intel Xeon).", "r²SCAN single point, 2 runs (16 atoms): 11 s (54 k-points, spin-polarised) and 15 s (240 k-points) on 4 vCPUs (AMD EPYC).", "r²SCAN relaxation (16 atoms, 54 k-points, 4 steps): 11 s on 4 vCPUs (AMD EPYC).", "r²SCAN single point with band energies (16 atoms, 54 k-points, bands at 93 k-points): 8 s on 16 vCPUs (Intel Xeon).", "r²SCAN single point with band energies (16 atoms, 54 k-points, bands at 15 k-points): 15 s on 4 vCPUs (Intel Xeon).", "Together these used 6.4 vCPU-minutes."]}}